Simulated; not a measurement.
{"formula": "(TeCl3)(AsF6)", "space_group": "P2_1/c", "property": "Bader charges", "method": {"name": "r²SCAN+rVV10, with Bader's analysis of the density", "program": "our DFT code", "known_error": "In our tests on over 100 crystals, our DFT code's and VASP's mean charges of an element differed by 0.01 e in the median, and by about 0.3 e at most, in perchlorates, where our DFT code's match a calculation with all the electrons."}, "notes": ["A Bader charge is not an oxidation state: in a salt it's usually smaller, and in an alloy it also counts how the atoms share the space.", "Our own script averages the atoms' charges, and gives any maximum of the density on a bond between two like atoms of a non-metal or metalloid to those atoms.", "The values leave out spin–orbit coupling.", "The remaining notes are on the crystal's structure and ground state.", "In a crystal of molecules, the gap in r²SCAN+rVV10 was typically 35 to 45% narrower than by G₀W₀ in our tests.", "With spin–orbit coupling a gap in r²SCAN+rVV10 is usually too narrow, so it needn't be nearer the real one than the gap without."], "caution": "The crystal's structure or ground state is in some doubt; see the notes after the results.", "structure": {"cell": {"a": 8.457, "b": 9.795, "c": 11.466, "beta": 119.5}, "sites": [["As", "4e", 0.1048, 0.2079, 0.2231], ["Te", "4e", 0.2521, 0.6382, 0.6877], ["Cl", "4e", 0.2429, 0.6366, 0.1329], ["Cl", "4e", 0.4074, 0.5626, 0.5821], ["Cl", "4e", 0.5035, 0.6546, 0.8965], ["F", "4e", 0.0292, 0.1251, 0.0664], ["F", "4e", 0.0583, 0.0577, 0.2806], ["F", "4e", 0.1207, 0.7385, 0.835], ["F", "4e", 0.1489, 0.1487, 0.6591], ["F", "4e", 0.1701, 0.2136, 0.8745], ["F", "4e", 0.3222, 0.1441, 0.2743]], "relaxed_in": "r²SCAN+rVV10", "starting_structure": "a calculated one from the Materials Project"}, "values": {"mean_charges_e": {"As": 3.25, "Te": 2.03, "Cl": -0.37, "F": -0.7}, "mean_basin_volumes_Å3": {"As": 5.0, "Te": 18.0, "Cl": 30.4, "F": 14.9}}, "ground_state": {"method": "r²SCAN+rVV10", "program": "our DFT code", "energy_above_hull_meV_per_atom": 0, "magnetic_order": "none"}, "notes_on_the_results": {"notes": ["The remaining notes are on the crystal's structure and ground state.", "The ground state's band edges weren't searched for again with spin–orbit coupling, so its gap with that may be too wide."]}, "run_times": {"this_property": ["Our DFT code, r²SCAN+rVV10 single point with Bader charges (44 atoms, 48 k-points): 61 s on 16 vCPUs (Intel Xeon)."]}}